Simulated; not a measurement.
{"series": "Ni adatoms on faces of Nb", "what_changes": "the face", "about": "These values are gathered from the members' own records, and the series may have further members that aren't given here. A pair of members is compared in the methods that have both. The methods disagree on it if two put it in opposite orders, each by more than any stated margin, and it's otherwise too close to tell if one is within that margin. Signs are counted likewise. A percentage is null where the mean size is within the margin. Agreement between methods doesn't show that they're right.", "quantities": [{"quantity": "barrier for hopping, in the easiest direction, in eV", "methods_and_checks": ["Plane-wave PAW in the DFT code. Sites and paths were searched on a learned potential that was corrected to each member's first method, and were converged in every semilocal one, while any hybrid's values are single points. A barrier for hopping is the highest saddle on the lowest route that was found from the adatom's lowest site to a copy of it, less that site's energy. On flat faces, mostly of metals, r²SCAN+rVV10's barriers have a median error of 26% against 87 measurements, which misses our mark of 20%."], "members": [{"member": "Nb(100)", "note": "Its own record lists a doubt.", "r²SCAN+rVV10": 0.963, "PBEsol": 0.998, "RPBE": 1.039}, {"member": "Nb(110)", "r²SCAN+rVV10": 0.396, "PBEsol": 0.413, "RPBE": 0.38}], "agreement": {"margin": 0.02, "all methods": {"on_each_member's_sign": {"agree": 2, "disagree": 0}, "on_each_pair's_order": {"agree": 1, "disagree": 0}}, "PBEsol against r²SCAN+rVV10": {"on_each_member's_sign": {"agree": 2, "disagree": 0}, "on_each_pair's_order": {"agree": 1, "disagree": 0}, "mean_difference": 0.026, "mean_absolute_difference_as_percent_of_the_mean_size": 3.8, "mean_absolute_difference_in_changes_between_members_as_percent_of_their_mean_size": 3.2}, "RPBE against r²SCAN+rVV10": {"on_each_member's_sign": {"agree": 2, "disagree": 0}, "on_each_pair's_order": {"agree": 1, "disagree": 0}, "mean_difference": 0.03, "mean_absolute_difference_as_percent_of_the_mean_size": 6.8, "mean_absolute_difference_in_changes_between_members_as_percent_of_their_mean_size": 16.2}}}, {"quantity": "adsorption energy, in eV", "methods_and_checks": ["Plane-wave PAW in the DFT code. Sites and paths were searched on a learned potential that was corrected to each member's first method, and were converged in every semilocal one, while any hybrid's values are single points. An adsorption energy is from the clean slab and the free atom, and is negative where the atom binds. Against 26 measured adsorption energies of metal atoms, nearly all on metals, r²SCAN+rVV10's median error is 26% (0.53 eV; always guessing the measured median gives 15%), and it binds too strongly in 21. That misses our mark of 10%."], "members": [{"member": "Nb(100)", "note": "Its own record lists a doubt.", "r²SCAN+rVV10": -4.953, "PBEsol": -5.716, "RPBE": -4.53}, {"member": "Nb(110)", "r²SCAN+rVV10": -4.487, "PBEsol": -5.166, "RPBE": -4.142}], "agreement": {"margin": 0.02, "all methods": {"on_each_member's_sign": {"agree": 2, "disagree": 0}, "on_each_pair's_order": {"agree": 1, "disagree": 0}}, "PBEsol against r²SCAN+rVV10": {"on_each_member's_sign": {"agree": 2, "disagree": 0}, "on_each_pair's_order": {"agree": 1, "disagree": 0}, "mean_difference": -0.721, "mean_absolute_difference_as_percent_of_the_mean_size": 15.3, "mean_absolute_difference_in_changes_between_members_as_percent_of_their_mean_size": 18.0}, "RPBE against r²SCAN+rVV10": {"on_each_member's_sign": {"agree": 2, "disagree": 0}, "on_each_pair's_order": {"agree": 1, "disagree": 0}, "mean_difference": 0.384, "mean_absolute_difference_as_percent_of_the_mean_size": 8.1, "mean_absolute_difference_in_changes_between_members_as_percent_of_their_mean_size": 16.7}}}]}